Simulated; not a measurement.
{"formula": "Li4FeSiO6", "space_group": "C2", "property": "refractive index and optical absorption", "method": {"name": "r²SCAN+U by independent particles, moved to HSE06's gap, without excitons, local fields, phonons or spin–orbit coupling", "program": "dft", "known_error": "We have no test on magnets, and in our tests on 54 other crystals with direct gaps over 1.2 eV, it missed the refractive index measured below the gap by 3% on average."}, "notes": ["In a magnet one shift for all transitions is crude, and those within an ion's own shell, which colour many such crystals, are missing.", "The onsets share the error of HSE06's gap. In our tests on 44 magnetic insulators of 3d metals, HSE06 missed the measured gap, mostly an edge of absorption, by 0.7 eV on average, and was usually too wide.", "The remaining notes are on the crystal's structure and ground state.", "In our tests on oxides, the gap in r²SCAN with a U missed measured ones by 0.5 eV on average, and was about as often too wide as too narrow.", "r²SCAN+U can choose the wrong magnetic order, or give one to a crystal that really has none."], "caution": "The crystal's structure or ground state is in some doubt; see the notes after the results.", "structure": {"cell": {"a": 4.825, "b": 8.33, "c": 4.953, "beta": 109.49}, "sites": [["Li", "2a", 0, 0, 0], ["Li", "2a", 0, 0.3221, 0], ["Li", "2a", 0, 0.6681, 0], ["Li", "2b", 0, 0.1627, 0.5], ["Fe", "2b", 0, 0.8297, 0.5], ["Si", "2b", 0, 0.4942, 0.5], ["O", "4c", 0.2092, 0.6543, 0.7189], ["O", "4c", 0.2345, 0.4834, 0.2856], ["O", "4c", 0.2439, 0.348, 0.719]], "relaxed_in": "r²SCAN+U (U = 2.5 eV on Fe)", "starting_structure": "a calculated one from the Open Quantum Materials Database"}, "values": {"refractive_index_at_long_wavelengths": 2.05, "electronic_permittivity": 4.2, "refractive_index_at_589_nm": 2.14, "refractive_index_at_589_nm_by_polarisation": {"nearly perpendicular to the ab plane": 2.0, "at 3° from a": 2.2, "along b": 2.2}, "birefringence_at_long_wavelengths": 0.168, "birefringence_at_589_nm": 0.203, "abbe_number": 16, "onset_of_direct_absorption_at_1_per_μm_eV": 3.55, "onset_above_band_gap_eV": 0.14, "onset_of_direct_absorption_at_10_per_μm_eV": 4.09, "direct_absorption_at_589_nm_per_μm": 0, "efficiency_of_an_ideal_solar_cell_0.5_μm_thick_by_direct_absorption_percent": 1.1}, "ground_state": {"method": "r²SCAN+U", "program": "dft", "energy_above_hull_meV_per_atom": 42, "magnetic_order": "antiferromagnetic", "kind_of_order_is_decided_in_this_method": false}, "notes_on_the_results": {"notes": ["Every transition is moved up by 1.27 eV, which makes the least direct gap 3.45 eV, as in HSE06. The band gap in HSE06 is 3.40 eV, and without phonons nothing is absorbed between the two.", "The transition across r²SCAN+U's least direct gap is weak: its Kane energy 2|p|²/m is 0.01 eV, as a mean over polarisations. No transition at that point up to 3.0 eV higher has a mean Kane energy of 1 eV.", "Some polarisation reaches 1 per μm at 3.46 eV, and at 3.69 eV all of them do, a spread of 0.23 eV. The first polarisation lies at 17° from c and the last along b, 90° apart.", "Up to 10 eV, the mean ε₂, smoothed by 0.1 eV, has peaks of 6.5 at 4.5 eV and 4.2 at 5.9 eV.", "The remaining notes are on the crystal's structure and ground state.", "The magnetic order is undecided, since the lowest states are too close to rank with confidence.", "The gap depends on the order: in r²SCAN+U and on the same k-points, another state, with a net moment of 2.0 μB per formula unit, has a gap that is 0.18 eV narrower."]}, "run_times": {"this_property": ["HSE06 single point with band energies (24 atoms, 45 k-points, bands at 8 k-points, spin-polarised): 2.4 min on 16 vCPUs (Intel Xeon).", "r²SCAN+U single point with independent-particle optics (24 atoms, 256 k-points, 130 bands, k·p interpolation between the k-points, spin-polarised): 66 s on 16 vCPUs (AMD EPYC).", "r²SCAN+U single point with independent-particle optics (24 atoms, 256 k-points, 1 k-point for the optics, 41 empty bands, spin-polarised): 88 s on 16 vCPUs (Intel Xeon).", "Together these used 80 vCPU-minutes."]}}